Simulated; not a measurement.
{"property": "hyperfine couplings of a paramagnetic defect, as ESR and ENDOR would see them", "host": "quartz-type GeO₂", "formula": "GeO2", "defect": "a vacancy of Ge", "symbol": "v_Ge", "charge": -3, "spin_S": "1/2", "method": "Every coupling is calculated by DFT, and not measured, in the plane-wave PAW program VASP 6.6.1 (a patched build), with the tensors as in Szász, Hornos, Marsman and Gali (Phys. Rev. B 88, 075202). Each is under its method's name: the screened hybrid HSE06; DD-PBE0, an unscreened hybrid with a share of 1/ε∞ = 0.339 of exact exchange (with ε∞ from r²SCAN in our DFT code); the meta-GGA r²SCAN; or the GGA PBEsol. With less exact exchange a trapped carrier tends to spread further. The cell has 126 sites, on r²SCAN's lattice from our DFT code, with the Γ point alone, a cutoff of 400 eV and the PAW files Ge_d_GW and O. The starting structure and the spin came from an earlier search over sites, shapes and spins, in r²SCAN and HSE06 in our DFT code. HSE06 relaxed it at that spin, aiming at forces under 0.05 eV/Å. Each method was then made self-consistent at that one structure and spin, from HSE06's orbitals. The contact term includes VASP's perturbative term for the core's polarisation at O, which VASP finds with a GGA's potential in every method. It leaves out the frozen core's polarisation at Ge. The calculation is scalar-relativistic, with no spin–orbit coupling, and so has no g shift and no orbital term. It has no vibrations either. Nuclear spins, moments and abundances are from EasySpin's table, after Stone (IAEA INDC(NDS)-0658 and 0650).", "lab_check": "For nuclei other than transition-metal guests' own, the method passed its check against 73 measured couplings of 45 centres: HSE06's median error in a coupling's size was 7%, with 65 within 30%. DD-PBE0's was 7%, r²SCAN's 10% and PBEsol's 19%. HSE06's median error in 16 measured quadrupole couplings' sizes was 8%, and 58 of 71 centres had the point group of their source's model. Signs weren't checked, and many of the measured values were read from abstracts or from others' tables. Another 8 measured centres have no finished calculation.", "known_error": "In tests in HSE06 on a few centres, the largest coupling of the atom with the most spin changed by up to 7% in a cell twice as large (5 centres, in SiC, AlN, Si₃N₄ and HfO₂), by up to 3% with a higher cutoff and finer grids (9 centres), and by under 1% when relaxed further (10). In the first two of those tests, weaker couplings changed by up to 11% and 6%. All of those were at the Γ point. For five more centres in smaller cells of InGaZnO₄, In₂O₃ and ZnO, three of them at a mean-value point, the higher cutoff and finer grids changed none by over 4%. In narrower gaps the spin reaches further, and the errors are larger: for Se⁺ in Si, in PBEsol, 512 sites on a mesh changed the nearest Si's coupling by about 20%, and a weaker one by over a factor of two. Each PAW file was tested on a few small radicals or free ions, against all-electron X2C in PySCF in the same functional, with the coupling's operator by our own code. Each isotope below has VASP's error in a for the worst test with s-like spin, and for the worst with pure p or d spin, whose a comes from polarisation alone, where there was such a test. Those errors are percentages of the all-electron HSE06 value, and a positive one lies on the side away from zero. With p or d spin, much of r²SCAN's and PBEsol's difference from HSE06 in a is this error in the core's treatment, so b and the atoms' spins compare the functionals more fairly. The field gradients weren't tested in that way. Quadrupole couplings of B, Zn, Ga, Ge and In may be somewhat off. Searching 61 defects again, with three times the random moves, found a lower state at 7 of their 183 stable charges (4%).", "definitions": "Couplings are for H = S·A·I, with the state's whole spin S, and include the sign of the isotope's magnetic moment. The isotropic part a is the contact term. The axial part b is half of the dipolar principal value of largest size, so an axial tensor has a + 2b along its axis and a − b across it. At g = 2, 28.0 MHz splits a line by 1 mT. Vzz is the electric field gradient's principal value of largest size, and η is |Vxx − Vyy|/|Vzz|. In the methods other than HSE06, b and Vzz are from the principal values whose axes lie nearest to HSE06's. An atom's spin is the net spin, in electrons, of all the space that is nearer to it than to any other atom, so a vacancy's is shared among its neighbours. The parts by angular momentum are those within its PAW sphere, which misses much of a diffuse orbital and can take in some of a neighbour's. Places are in Å from the defect's middle. They and the axes are in the Cartesian frame of the primitive cell below. A small v is a vacancy.", "notes": ["In the search this charge was never the lowest, at any Fermi level in the gap, so it would be seen only out of equilibrium, as after light or irradiation.", "In PBEsol the spin on its main atom has another shape than in HSE06, so the electronic state there is probably another one."], "structure_in_HSE06": {"in_words": "One O lies between the sites, with 2 Ge at 1.73 to 1.89 Å. One O lies between the sites, with 2 Ge at 1.74 to 1.91 Å. A 2-fold site of O is empty, 1.23 Å from the O and 3.84 Å from the O. A 4-fold site of Ge is empty, 2.93 Å from the O and 2.91 Å from the O. A 2-fold site of O is empty, 3.88 Å from the O and 1.25 Å from the O. Those two atoms are 4.84 Å apart. Of the host's other atoms, these have drawn together: Ge–O from 3.42 to 1.98 Å. A host's atom between the sites, with an empty site beside it, has sometimes just swung aside, with its bonds whole.", "atoms_as_element_x_y_z_spin": ["O 2.35 -0.70 -0.47 0.00", "O -1.79 1.68 0.36 0.00", "Ge 2.40 -1.46 -2.03 0.00", "Ge -2.38 1.29 1.94 0.00", "O -1.34 -1.58 -1.36 0.96", "Ge 4.20 -0.92 -0.14 0.00", "Ge -2.91 3.21 0.16 0.00", "O -1.26 -2.03 1.95 0.01", "O 4.08 -1.86 -1.76 0.00", "Ge -2.56 -1.52 3.35 0.00"]}, "spin_on_all_atoms_by_element": {"HSE06": {"Ge": -0.01, "O": 1.01}, "DD-PBE0": {"Ge": -0.01, "O": 1.01}, "r²SCAN": {"Ge": -0.01, "O": 1.01}, "PBEsol": {"Ge": -0.01, "O": 1.01}}, "isotopes": {"¹⁷O": {"I": "5/2", "γ/2π_MHz/T": -5.774, "Q_barn": -0.0256, "natural_abundance_percent": 0.038, "tests_on_radicals": {"with s-like spin": {"all_electron_a_in_HSE06_MHz": -275, "VASP's_error_percent": {"HSE06": 3, "r²SCAN": 15, "PBEsol": 6}}, "with pure p spin": {"all_electron_a_in_HSE06_MHz": -58.8, "VASP's_error_percent": {"HSE06": 5, "r²SCAN": 69, "PBEsol": 19}}, "VASP's_error_in_b_in_HSE06_percent": 2}}, "⁷³Ge": {"I": "9/2", "γ/2π_MHz/T": -1.49, "Q_barn": -0.19, "natural_abundance_percent": 7.73, "tests_on_radicals": {"with s-like spin": {"all_electron_a_in_HSE06_MHz": -209, "VASP's_error_percent": {"HSE06": -3, "r²SCAN": -4, "PBEsol": 0}}, "with pure p spin": {"all_electron_a_in_HSE06_MHz": -60.2, "VASP's_error_percent": {"HSE06": -12, "r²SCAN": -18, "PBEsol": 1}}, "VASP's_error_in_b_in_HSE06_percent": -1}}}, "about_the_shells": "No symmetry was imposed on the runs. The approximate point group has those of the crystal's operations that keep the nearby atoms within 0.07 Å (0.2 Å in a flexible network, if its bonds match), and the main spins and their couplings within 15%, in HSE06 or on a mesh if one was run. Spins and tensors are averaged over it, since the supercell and its k-point often have less symmetry than the defect. Where they split like nuclei by more than that, the group found is too low. A shell is the nuclei of one element that lie about as far from the defect's middle and whose principal values match within about 5% of the largest, by symmetry or by chance. Its values are their mean, and its place, neighbours and axis are those of one of them. Only the defect's own atoms, those with the most spin and the most strongly coupled are given, and none that lies nearly as close to the defect's image in the next cell. The values are for one frozen structure, whose spin can be gathered on fewer atoms than ESR finds. A real centre that hops or tunnels between like distortions shows their average, and one on another of the host's sites may differ.", "approximate_point_group": "C1", "shells": [{"nucleus": "¹⁷O", "count": 1, "role": "the defect's own", "place_Å": "-1.79 1.68 0.36", "from_the_nearest_atom_with_the_most_spin_Å": 3.72, "neighbours": "2 Ge at 1.74 to 1.91 Å", "spin_on_each_atom": {"HSE06": 0.0, "DD-PBE0": 0.0, "r²SCAN": 0.001, "PBEsol": 0.047}, "isotropic_a_MHz": {"HSE06": -0.01, "DD-PBE0": 0.0, "r²SCAN": -0.13, "PBEsol": -1.39}, "core's_part_of_a_in_HSE06_MHz": 0.03, "axial_b_MHz": {"HSE06": -0.23, "DD-PBE0": -0.21, "r²SCAN": -0.37, "PBEsol": -7.26}, "principal_values_in_HSE06_MHz": [-0.46, 0.23, 0.22], "axis_of_b_in_HSE06": "-0.07 0.90 0.43", "quadrupole_coupling_eQVzz/h_MHz": {"HSE06": -5.99, "DD-PBE0": -6.02, "r²SCAN": -5.85, "PBEsol": -5.39}, "η_in_HSE06": 0.82}, {"nucleus": "¹⁷O", "count": 1, "role": "the defect's own", "place_Å": "2.35 -0.70 -0.47", "from_the_nearest_atom_with_the_most_spin_Å": 3.89, "neighbours": "2 Ge at 1.73 to 1.89 Å", "spin_on_each_atom": {"HSE06": 0.0, "DD-PBE0": 0.0, "r²SCAN": 0.0, "PBEsol": 0.009}, "isotropic_a_MHz": {"HSE06": 0.02, "DD-PBE0": 0.04, "r²SCAN": 0.08, "PBEsol": -0.15}, "core's_part_of_a_in_HSE06_MHz": -0.01, "axial_b_MHz": {"HSE06": -0.16, "DD-PBE0": -0.16, "r²SCAN": -0.14, "PBEsol": -1.38}, "principal_values_in_HSE06_MHz": [-0.29, 0.18, 0.17], "axis_of_b_in_HSE06": "0.95 0.22 0.22", "quadrupole_coupling_eQVzz/h_MHz": {"HSE06": -6.17, "DD-PBE0": -6.2, "r²SCAN": -6.04, "PBEsol": -5.93}, "η_in_HSE06": 0.84}, {"nucleus": "¹⁷O", "count": 1, "role": "the one with the most spin in HSE06", "place_Å": "-1.34 -1.58 -1.36", "neighbours": "1 Ge at 1.77 Å", "spin_on_each_atom": {"HSE06": 0.964, "DD-PBE0": 0.973, "r²SCAN": 0.941, "PBEsol": 0.838}, "spin_in_its_sphere_in_HSE06": {"s": 0.011, "p": 0.747}, "isotropic_a_MHz": {"HSE06": -34.2, "DD-PBE0": -40.2, "r²SCAN": -90.9}, "core's_part_of_a_in_HSE06_MHz": 118, "axial_b_MHz": {"HSE06": -138, "DD-PBE0": -139, "r²SCAN": -136, "PBEsol": 59.6}, "principal_values_in_HSE06_MHz": [-311, 106, 102], "axis_of_b_in_HSE06": "-0.26 -0.23 0.94", "quadrupole_coupling_eQVzz/h_MHz": {"HSE06": -14.8, "DD-PBE0": -15.0, "r²SCAN": -14.4, "PBEsol": 12.8}, "η_in_HSE06": 0.87}, {"nucleus": "⁷³Ge", "count": 1, "place_Å": "-3.03 -1.36 -1.86", "from_the_nearest_atom_with_the_most_spin_Å": 1.77, "neighbours": "4 O at 1.73 to 1.77 Å", "spin_on_each_atom": {"HSE06": -0.007, "DD-PBE0": -0.007, "r²SCAN": -0.009, "PBEsol": -0.005}, "spin_in_its_sphere_in_HSE06": {"s": -0.008, "p": -0.014, "d": 0.008}, "isotropic_a_MHz": {"HSE06": 27.3, "DD-PBE0": 27.9, "r²SCAN": 27.6, "PBEsol": 26.6}, "axial_b_MHz": {"HSE06": 0.5, "DD-PBE0": 0.57, "r²SCAN": 0.51, "PBEsol": 0.39}, "principal_values_in_HSE06_MHz": [28.3, 27.2, 26.3], "quadrupole_coupling_eQVzz/h_MHz": {"HSE06": 10.0, "DD-PBE0": 9.94, "r²SCAN": 10.3, "PBEsol": 15.5}, "η_in_HSE06": 0.83}, {"nucleus": "¹⁷O", "count": 1, "place_Å": "-0.58 -1.90 -4.20", "from_the_nearest_atom_with_the_most_spin_Å": 2.95, "neighbours": "2 Ge at 1.74 to 1.75 Å", "spin_on_each_atom": {"HSE06": 0.011, "DD-PBE0": 0.009, "r²SCAN": 0.015, "PBEsol": 0.0}, "spin_in_its_sphere_in_HSE06": {"s": 0.001, "p": 0.009}, "isotropic_a_MHz": {"HSE06": -7.19, "DD-PBE0": -7.03, "r²SCAN": -9.3, "PBEsol": 1.28}, "core's_part_of_a_in_HSE06_MHz": 1.33, "axial_b_MHz": {"HSE06": -2.07, "DD-PBE0": -1.83, "r²SCAN": -2.77, "PBEsol": -0.5}, "principal_values_in_HSE06_MHz": [-11.3, -5.13, -5.11], "axis_of_b_in_HSE06": "-0.29 0.29 0.91", "quadrupole_coupling_eQVzz/h_MHz": {"HSE06": -7.49, "DD-PBE0": -7.53, "r²SCAN": -7.2, "PBEsol": -7.4}, "η_in_HSE06": 0.63}, {"nucleus": "⁷³Ge", "count": 1, "place_Å": "-4.67 -3.35 -3.75", "from_the_nearest_atom_with_the_most_spin_Å": 4.46, "neighbours": "4 O at 1.73 to 1.74 Å", "spin_on_each_atom": {"HSE06": -0.001, "DD-PBE0": -0.001, "r²SCAN": -0.001, "PBEsol": 0.001}, "isotropic_a_MHz": {"HSE06": 0.84, "DD-PBE0": 0.78, "r²SCAN": 1.13, "PBEsol": 0.63}, "axial_b_MHz": {"HSE06": 0.04, "DD-PBE0": 0.04, "r²SCAN": 0.04, "PBEsol": -0.14}, "principal_values_in_HSE06_MHz": [0.91, 0.83, 0.79], "quadrupole_coupling_eQVzz/h_MHz": {"HSE06": 6.98, "DD-PBE0": 7.19, "r²SCAN": 6.52, "PBEsol": 6.34}, "η_in_HSE06": 0.65}], "agreement_between_methods": {"about": "Each is against HSE06. The overlap is 1 − Σ|s − s′|/Σ(|s| + |s′|) over all atoms, and is 1 where their spins are the same. The counts and the mean are over the shells above that have a principal value of 5 MHz or more in HSE06, and the mean is of the changes' sizes, in the principal value whose axis lies nearest to that of HSE06's largest.", "DD-PBE0": {"overlap_of_the_atoms'_spins": 0.99, "shells_with_the_same_sign_of_a": "3 of 3", "same_strongest_shell": true, "mean_change_in_the_largest_principal_value_percent": 4}, "r²SCAN": {"overlap_of_the_atoms'_spins": 0.97, "shells_with_the_same_sign_of_a": "3 of 3", "same_strongest_shell": true, "mean_change_in_the_largest_principal_value_percent": 16}, "PBEsol": {"overlap_of_the_atoms'_spins": 0.85, "shells_with_the_same_sign_of_a": "2 of 3", "same_strongest_shell": true, "mean_change_in_the_largest_principal_value_percent": 80}}, "host_crystal": {"space_group": "P3_121", "primitive_cell_Å": ["4.9873 0.0000 0.0000", "-2.4936 4.3191 0.0000", "0.0000 0.0000 5.6746"], "supercell_matrix": [[0, 1, -2], [2, -1, 0], [-3, -2, 0]], "nearest_image_Å": 12.4}, "run_times": ["a rough start in PBEsol or PBEsol+U, an HSE06 relaxation, and the couplings in HSE06 and then in the three other methods, in VASP (125 atoms): 6,264 s on 16 vCPUs (AMD EPYC)."]}